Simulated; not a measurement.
{"formula": "Cs3Sn2Br4Cl3", "space_group": "Immm", "property": "refractive index and optical absorption", "method": {"name": "r²SCAN+rVV10 by independent particles, moved to HSE06's gap, without excitons, local fields, phonons or spin–orbit coupling", "program": "dft", "known_error": "In our tests on 54 crystals with direct gaps over 1.2 eV, it missed the refractive index measured below the gap by 3% on average, while Abbe numbers were about a quarter too high, and absorption near the edge was often only half the measured."}, "notes": ["The onsets share the error of HSE06's gap. In our tests on 31 oxides and halides of Zn, Cd, Ga, In, Ge, Sn or Sb, HSE06's gap was nearly always narrower than the measured one, by 0.55 eV on average.", "If this is a halide perovskite, its gap with the coupling is far too narrow: in our tests by 0.5 eV with germanium, and in static cubic cells by 1.1 to 2.1 with tin and 1.5 with lead.", "Coordinates of k are in the reciprocal axes of the conventional cell.", "The remaining notes are on the crystal's structure and ground state.", "With spin–orbit coupling a gap in r²SCAN+rVV10 is usually too narrow, so it needn't be nearer the real one than the gap without."], "caution": "Some of these results are doubtful; see the notes after them.", "values": {"refractive_index_at_long_wavelengths": 2.14, "electronic_permittivity": 4.6, "refractive_index_at_589_nm": 2.39, "refractive_index_at_589_nm_by_polarisation": {"along a": 2.23, "along b": 2.75, "along c": 2.17}, "birefringence_at_long_wavelengths": 0.337, "birefringence_at_589_nm": 0.578, "abbe_number": null, "onset_of_direct_absorption_at_1_per_μm_eV": 1.42, "onset_above_band_gap_eV": 0.0, "onset_of_direct_absorption_at_10_per_μm_eV": 2.28, "direct_absorption_at_589_nm_per_μm": 6.2, "efficiency_of_an_ideal_solar_cell_0.5_μm_thick_by_direct_absorption_percent": 32.8}, "structure": {"cell": {"a": 5.521, "b": 5.759, "c": 28.812}, "sites": [["Cs", "2a", 0, 0, 0], ["Cs", "4i", 0, 0, 0.1785], ["Sn", "4i", 0, 0, 0.4031], ["Br", "4i", 0, 0, 0.3016], ["Br", "4j", 0.5, 0, 0.0916], ["Cl", "2c", 0.5, 0.5, 0], ["Cl", "4j", 0.5, 0, 0.4057]], "relaxed_in": "r²SCAN+rVV10", "starting_structure": "a calculated one from the Alexandria database"}, "ground_state": {"method": "r²SCAN+rVV10", "program": "dft", "energy_above_hull_meV_per_atom": 16, "magnetic_order": "none"}, "notes_on_the_results": {"notes": ["Every transition is moved up by 0.33 eV, which makes the least direct gap 1.42 eV, as in HSE06. That is also its band gap.", "The transition across r²SCAN+rVV10's least direct gap, at the zone-boundary point k = (0.5, 0.5, 0), is allowed: its Kane energy 2|p|²/m is 3.96 eV, as a mean over polarisations (0.06 along a, 12 along b and 0.00 along c).", "Some polarisation reaches 1 per μm at 1.42 eV, and at 2.26 eV all of them do, a spread of 0.85 eV. By axis, it is first reached at 1.65 eV along a, 1.42 eV along b and 2.26 eV along c.", "Up to 8 eV, the mean ε₂, smoothed by 0.1 eV, has 5 peaks, of which the lowest in energy and the most prominent are 2.9 at 3.0 eV, 2.0 at 4.9 eV, 3.1 at 5.7 eV and 3.0 at 7.6 eV.", "Light of 589 nm lies above the direct gap, so the index there is the real part of a complex one, which we haven't tested and which can change fast with the wavelength. The mean index doesn't rise from 656 nm to 486, where it is 2.28 and 2.26, so it has no Abbe number.", "Sunlight (AM1.5G) offers 32.2 mA/cm² above the band gap of 1.42 eV, of which a film 500 nm thick on a mirror, with no reflection at its front, absorbs 31.8. With only the radiative loss of a perfect absorber with that gap, a film's efficiency would be 32.8%.", "Spin–orbit coupling, which is left out, narrows the least direct gap by 0.15 eV, and may move the onsets by as much.", "The remaining notes are on the crystal's structure and ground state.", "The crystal's relaxation began in space group Imm2 with 12 atoms in the primitive cell, and ended within 0.03 Å of the higher symmetry of space group Immm.", "At its size, the gap in r²SCAN+rVV10 is typically 20 to 40% too narrow, by our tests, and can be under half the real one."]}, "run_times": {"this_property": ["HSE06 single point with band energies (12 atoms, 35 k-points, bands at 2 k-points): 33 s on 32 vCPUs (Intel Xeon).", "r²SCAN+rVV10 single point with independent-particle optics (12 atoms, 35 k-points, 129 bands, k·p interpolation between the k-points): 84 s on 4 vCPUs (Intel Xeon).", "r²SCAN+rVV10 single point with independent-particle optics (12 atoms, 35 k-points, 1 k-point for the optics, 22 empty bands): 72 s on 4 vCPUs (Intel Xeon).", "Together these used 28 vCPU-minutes."]}}